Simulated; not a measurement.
{"formula": "Na2PaIrO6", "space_group": "C2/m", "property": "magnetic ground state among collinear orders", "method": {"name": "r²SCAN", "program": "dft", "known_error": "On oxides and halides that come out as metals without a U in our tests, it told rightly whether a magnet has a net moment or is an antiferromagnet in 25 of 44, and gave moments to 32 of 38 that have no magnetic order. Its competing phases and elements may have used any of our builds. Put on one zero, their energies agreed within 0.13 meV per atom in nine of ten, but about one magnetic run in fifty ended in another state."}, "notes": ["The moments are spins alone, and a site's is that within a sphere whose radius is about 0.4 of its atom's shortest bond. That holds only a third to three quarters of a 4d or 5d ion's spin.", "A label such as O2 counts that element's sites, in the structure's order.", "The values with spin–orbit coupling rest on a further run, with no atom moved and the spins started along c. All the others leave it out.", "Few compounds of Pa have been made, so a missing competing phase is likelier than usual.", "Without a U, r²SCAN can turn an insulating oxide or halide with moments into a metal.", "The magnetic orders were compared without spin–orbit coupling, which is strong on Ir, and can change which is lowest.", "r²SCAN can give a metal moments that are too large, or that the real one lacks, and can choose the wrong order."], "caution": "Some of these results are doubtful; see the notes after them.", "structure": {"cell": {"a": 9.682, "b": 5.754, "c": 5.64, "beta": 124.79}, "sites": [["Na", "4i", 0.2499, 0, 0.7287], ["Pa", "2a", 0, 0, 0], ["Ir", "2d", 0, 0.5, 0.5], ["O", "4i", 0.2671, 0, 0.1713], ["O", "8j", 0.0505, 0.2598, 0.3133]], "relaxed_in": "r²SCAN", "starting_structure": "a calculated one from the Alexandria database"}, "values": {"magnetic_order": "antiferromagnetic", "kind_of_order_is_decided_in_this_method": false, "net_moment_μB_per_formula_unit": 0.0, "site_moments_μB": {"Ir": [0.77, -0.77], "O2": [0.07, -0.07], "O1": [0.13, -0.13]}, "with_spin_orbit": {"sizes_of_spin_moments_μB": {"Ir": 0.64}}, "without_it_on_the_same_k_points": {"sizes_of_spin_moments_μB": {"Ir": 0.77}}, "list_of_orders": [{"order": "parallel spins", "energy_meV_per_magnetic_atom": 0}, {"order": "spins opposed in 1/4 of the Ir–Ir pairs at 5.68 Å", "energy_meV_per_magnetic_atom": 11.8}, {"order": "the ground state's order (spins opposed in half of the Ir–Ir pairs at 5.68 Å)", "energy_meV_per_magnetic_atom": 12.1}, {"order": "spins opposed in 2/3 of the Ir–Ir pairs at 5.68 Å", "energy_meV_per_magnetic_atom": 50}]}, "ground_state": {"method": "r²SCAN", "program": "dft", "energy_above_hull_meV_per_atom": 56}, "notes_on_the_results": {"notes": ["By their coarse meshes of k-points, the list's energies can be several meV off.", "The crystal's relaxation began in space group R-3 with 10 atoms in the primitive cell, and didn't keep that symmetry.", "The magnetic order is undecided, since the lowest states are too close to rank with confidence. One of them has a net moment of 2.0 μB per formula unit, and the values are for another. Spins are opposed in all of the Ir–Ir pairs at 5.63 Å and in none at 5.69 Å.", "This is the lowest state found from eight collinear starts. The list's distances and energies, per Ir, are from rougher runs with fewer k-points, on the structure to which parallel spins first relaxed. With the two compared states relaxed and with the full k-points, this state lies 2.5 meV per Ir below parallel spins. The list leaves out further states, from +21 up.", "This order ends lower than in the list, after a relaxation that strains the crystal by up to 1.5% and shifts atoms by up to 0.34 Å.", "Parallel spins gain 12.2 meV per Ir on leaving the crystal's symmetry, under which the electrons share a degenerate level's orbitals equally. That comes from filling some of those orbitals rather than others, together with the distortion, and mostly from the filling if the atoms hardly move. The comparison of the orders allows for it.", "Spin–orbit coupling takes the ground state's density of states at the Fermi level from 0.29 to 0.22 per eV per atom."]}}